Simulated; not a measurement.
{"formula": "MgNi3C", "space_group": "Pm-3m", "property": "pair of antisites", "of": {"defect": "Mg and Ni on each other's sites", "charge": 0}, "method": {"name": "r²SCAN supercell, relaxed in a fixed cell", "program": "dft", "known_error": "It wasn't checked against measurement; in our tests larger cells changed it by up to 0.52 eV, and may change it by more where the two atoms aren't neighbours or leave their sites."}, "notes": ["Two nearby atoms of unlike elements, from among Mg and Ni, were exchanged in a ferromagnetic supercell of 60 atoms that repeats every 9.3 Å, and all atoms were relaxed in the fixed cell."], "caution": "The crystal's structure or ground state is in some doubt; see the notes after the results.", "values": {"energy_to_exchange_two_nearby_atoms_eV": 1.88}, "structure": {"cell": {"a": 3.784}, "sites": [["Mg", "1a", 0, 0, 0], ["Ni", "3c", 0, 0.5, 0.5], ["C", "1b", 0.5, 0.5, 0.5]], "relaxed_in": "r²SCAN", "starting_structure": "a calculated one from the Materials Project"}, "ground_state": {"method": "r²SCAN", "program": "dft", "energy_above_hull_meV_per_atom": 53, "magnetic_order": "ferromagnetic", "kind_of_order_is_decided_in_this_method": false}, "notes_on_the_results": {"notes": ["The pair is Mg–Ni (2.68 Å), whose exchange takes 1.88 eV.", "The mean distance to the atoms that were nearest to each site goes from 2.68 to 2.60 Å with Ni on Mg's site (11 Ni and 1 Mg, which end at 2.46 to 2.83 Å) and from 1.89 to 2.14 Å with Mg on Ni's site (2 C). The only distance that shortens by 0.4 Å or more, to under 3.6 Å, is Mg–Ni, from 3.78 to 3.36 Å.", "The exchanged atoms' moments: Ni +0.9 μB, against +0.2 on its own site. Each is counted in a sphere whose size follows the atom's shortest bond, so part of a change can come from that. It changes the crystal's net moment by −4.65 μB. The supercell loses most of its net moment, so a lone defect's effect on the moment may be very different.", "A learned potential (PET-OMat) gave DFT its first guess, and found no other low minimum by pushing the atoms around this pair, leaving aside any in which it goes back.", "The remaining notes are on the crystal's structure and ground state.", "The magnetic order is undecided, since the lowest states are too close to rank with confidence. DFT often gives a metal weak moments that the real one lacks, so this one's may not be real."]}, "run_times": {"this_property": ["The learned potential PET-OMat, relaxations of a supercell with an antisite pair (60 atoms, 1 defect position): 31 s on 16 vCPUs (AMD EPYC).", "r²SCAN relaxation in a fixed cell, 2 runs (60 atoms, 3×3×3 k-mesh, spin-polarised): 5.0 min (7 steps) and 9.5 min (5 steps) on 16 vCPUs (AMD EPYC).", "r²SCAN single point, 4 runs (spin-polarised): from 43 s (5 atoms, 2,880 k-points) to 19 min (60 atoms, 240 k-points) on 16 vCPUs (AMD EPYC), summing to 35 min.", "r²SCAN single point (5 atoms, 324 k-points, spin-polarised): 12 s on 4 vCPUs (AMD EPYC).", "Together these used 13 vCPU-hours.", "Its runs, timed or not, include those on the perfect crystal."]}}